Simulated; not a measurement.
{"material": "amorphous Si₆₆Zr₂₅Al₉ oxide", "family": "silicate glasses and oxynitrides", "design": {"base": "Si", "second": "Zr", "second_percent": 25, "third": "Al", "third_percent": 9, "fourth": null, "fourth_percent": 0, "nitrogen": 0}, "nominal_atomic_percent": {"Al": 3.05, "O": 66.16, "Si": 22.34, "Zr": 8.46}, "method": "One cell of this glass, which learned potentials quenched from the melt and DFT then relaxed. One cell's values scatter about the glass's. Springs kept the hot anions from pairing. So fast a quench leaves more disorder than a real glass has, and the composition may really crystallise or unmix. VASP then calculated the cells in r²SCAN+rVV10 at one k-point, without spin. A cell counts as relaxed if no force is over 0.15 eV/Å. A learned potential proposes how the ions follow a strain or a field, and directions in which it slides are pinned. That can leave one cell's modulus a fifth too high. The moduli are Voigt's averages, an upper bound. Neighbours are counted within 1.32 times the cation's usual distance to its three nearest anions, and their means are over the cations. The mean bond length averages each kind of bond's median. The formation energy is from the elements' crystals and molecules, whose runs had their own cutoff and k-meshes, with no correction. The electrons' responses are plain r²SCAN's. The spectrum is of independent electrons on a finer mesh, with the empty bands raised by HSE06's shift. Tauc's line is fitted where α is 30,000 to 200,000 per cm, and no gap is given where it ends well below the cells' lowest transitions. The index is at 633 nm, from ε∞ in a finite field, with that spectrum's dispersion.", "check_against_measurements": {"summary": "Against measurements on dense films and bulk glasses of oxides and oxynitrides, this method's mean error, and its root-mean-square error in a change, were: density 1% low and 5% (45 cases); Young's modulus 18% low and 21% (29 cases); index 1% high and 3% (34 cases); dielectric constant κ 3% low and 37% (76 cases); Tauc gap 13% low and 23% (31 cases, and 1 with no value). Over amorphous materials of all sorts, they were 1% high and 2% for 50 bond lengths, and 1% high and 13% for 53 coordination numbers. No formation energy or thermal conductivity was compared.", "properties": {"density": {"bar": "met", "least_change_taken_as_resolved": "12%"}, "Young's modulus": {"bar": "missed, with an error in a change of 21% (23% among films), against a bar of 11% and 64% for predicting no change", "least_change_taken_as_resolved": "26%"}, "refractive index": {"bar": "missed, with an error in a change of 4.1% among films, against a bar of 3.5% and 19% for predicting no change", "least_change_taken_as_resolved": "7%"}, "dielectric constant κ": {"bar": "missed, with an error in a change of 37% (45% among films), against a bar of 15% and 90% for predicting no change", "least_change_taken_as_resolved": "57%"}, "Tauc gap": {"bar": "missed, with an error in a change of 23%, against a bar of 9% and 39% for predicting no change", "least_change_taken_as_resolved": "26%"}, "mean bond length": {"bar": "missed, with an error in a change of 2.7% among films, against a bar of 2% and 22% for predicting no change", "least_change_taken_as_resolved": "4%"}, "mean coordination number": {"bar": "missed, with an error in a change of 13% (15% among films), against a bar of 10% and 69% for predicting no change", "least_change_taken_as_resolved": "17%"}}}, "atoms_in_the_cell": {"Al": 4, "O": 66, "Si": 22, "Zr": 8}, "density_g_per_cm3": 3.058, "youngs_modulus_gpa": 64.353, "mean_coordination": 4.324, "mean_bond_length_angstrom": 1.761, "formation_energy_ev_per_atom": -3.067, "static_dielectric_constant": 6.902, "refractive_index": 1.658, "tauc_gap_ev": 6.0, "bulk_modulus_gpa": 47.657, "shear_modulus_gpa": 25.237, "electronic_dielectric_constant": 2.699, "hse06_gap_between_levels_at_gamma_ev": 5.396, "failures": [], "structure_from_the_learned_potential": {"cubic_cell_side_angstrom": 11.201, "positions_angstrom": {"Al": [[10.143, 7.327, 9.513], [4.594, 5.947, 10.071], [7.114, 2.237, 5.263], [10.634, 9.115, 1.06]], "O": [[3.26, 2.459, 6.692], [5.569, 0.398, 1.774], [1.554, 9.144, 3.785], [6.183, 10.363, 10.773], [6.417, 1.94, 10.927], [10.852, 2.451, 4.937], [9.192, 7.86, 8.05], [5.056, 7.797, 11.051], [8.391, 2.494, 4.035], [1.19, 3.853, 3.071], [7.803, 5.964, 1.718], [1.819, 0.248, 6.603], [6.507, 5.042, 3.846], [7.979, 0.452, 1.081], [9.37, 7.977, 4.834], [1.096, 9.446, 1.134], [10.162, 5.104, 7.731], [9.121, 6.43, 10.591], [0.874, 5.427, 0.708], [7.383, 10.119, 4.002], [7.093, 3.103, 8.721], [9.748, 2.479, 8.356], [4.895, 5.845, 5.917], [0.309, 1.662, 2.421], [5.936, 3.493, 5.647], [5.719, 4.644, 10.446], [5.187, 6.402, 2.015], [0.608, 6.875, 9.545], [0.434, 4.268, 9.779], [9.82, 7.702, 1.625], [5.488, 9.04, 2.173], [10.021, 10.299, 2.309], [8.597, 10.3, 9.035], [1.635, 4.326, 5.495], [7.564, 8.267, 0.482], [7.526, 5.803, 6.17], [3.718, 0.697, 0.061], [2.604, 1.04, 8.898], [11.011, 10.842, 8.395], [0.219, 7.146, 6.161], [5.134, 9.38, 4.81], [7.518, 1.265, 6.824], [7.371, 9.514, 6.84], [6.864, 7.563, 3.679], [3.693, 4.248, 3.951], [0.865, 3.062, 7.558], [2.034, 6.346, 3.846], [3.097, 10.694, 2.346], [10.21, 10.943, 5.523], [4.826, 6.538, 8.485], [2.15, 1.769, 4.452], [5.788, 1.145, 4.747], [3.114, 8.085, 1.813], [8.592, 3.336, 6.322], [2.976, 4.96, 7.575], [9.826, 4.91, 4.689], [2.904, 5.695, 10.345], [10.043, 2.893, 0.644], [10.339, 8.971, 10.403], [10.392, 0.239, 10.848], [4.452, 0.115, 7.099], [3.107, 7.51, 6.638], [2.11, 2.634, 11.023], [3.823, 2.026, 2.461], [4.433, 2.637, 9.506], [6.804, 8.406, 9.146]], "Si": [[6.258, 5.109, 5.47], [5.938, 3.138, 9.931], [8.624, 7.024, 0.791], [1.3, 5.701, 10.359], [6.431, 8.767, 10.661], [4.643, 7.83, 1.499], [8.183, 2.514, 7.698], [3.211, 1.805, 10.202], [2.191, 4.798, 4.037], [0.846, 2.343, 3.766], [8.0, 8.997, 8.216], [6.199, 9.033, 3.638], [3.087, 0.905, 7.365], [6.512, 0.496, 0.479], [6.626, 6.219, 2.786], [2.171, 9.355, 2.296], [10.832, 3.846, 8.416], [3.982, 0.638, 1.663], [2.22, 3.748, 6.872], [3.97, 6.268, 7.184], [9.45, 3.385, 4.886], [10.099, 10.421, 9.648]], "Zr": [[1.74, 7.734, 5.228], [11.171, 0.78, 6.834], [6.001, 10.704, 6.01], [9.507, 6.385, 6.112], [9.372, 9.734, 4.162], [9.789, 1.036, 1.32], [0.663, 3.483, 0.879], [4.1, 2.38, 4.373]]}}, "structure_relaxed_by_dft": {"cubic_cell_side_angstrom": 11.089, "positions_angstrom": {"Al": [[10.079, 7.246, 9.379], [4.591, 5.915, 10.007], [7.05, 2.198, 5.191], [10.567, 9.041, 0.992]], "O": [[3.246, 2.422, 6.641], [5.506, 0.383, 1.791], [1.345, 9.095, 3.708], [6.033, 10.227, 10.64], [6.343, 1.899, 10.83], [10.752, 2.426, 4.893], [9.113, 7.777, 7.956], [4.98, 7.661, 10.945], [8.308, 2.455, 3.94], [1.165, 3.876, 3.053], [7.762, 5.863, 1.702], [1.849, 0.168, 6.499], [6.475, 4.932, 3.837], [7.898, 0.32, 1.017], [9.353, 7.853, 4.747], [1.145, 9.36, 1.017], [10.032, 5.036, 7.689], [9.104, 6.343, 10.491], [0.848, 5.469, 0.731], [7.368, 10.0, 3.909], [6.998, 3.048, 8.618], [9.655, 2.418, 8.28], [4.815, 5.807, 5.848], [0.295, 1.698, 2.357], [5.863, 3.435, 5.644], [5.704, 4.61, 10.376], [5.131, 6.278, 2.011], [0.663, 6.836, 9.404], [0.443, 4.234, 9.716], [9.735, 7.668, 1.646], [5.458, 8.921, 2.112], [9.993, 10.255, 2.197], [8.472, 10.213, 8.932], [1.619, 4.289, 5.463], [7.495, 8.159, 0.46], [7.435, 5.746, 6.173], [3.646, 0.651, 0.071], [2.515, 1.026, 8.82], [10.89, 10.691, 8.224], [0.228, 7.063, 6.255], [5.079, 9.285, 4.733], [7.452, 1.199, 6.739], [7.323, 9.362, 6.71], [6.812, 7.454, 3.65], [3.662, 4.269, 3.9], [0.862, 3.014, 7.502], [1.977, 6.379, 3.905], [3.057, 10.587, 2.4], [10.138, 10.821, 5.392], [4.806, 6.501, 8.418], [2.132, 1.746, 4.411], [5.722, 1.122, 4.675], [3.064, 7.977, 1.891], [8.498, 3.271, 6.236], [2.941, 4.938, 7.547], [9.734, 4.874, 4.609], [2.916, 5.633, 10.304], [9.86, 2.949, 0.626], [10.233, 8.896, 10.265], [10.3, 0.322, 10.66], [4.452, 0.093, 7.111], [3.076, 7.509, 6.609], [2.052, 2.616, 10.96], [3.764, 2.056, 2.41], [4.352, 2.625, 9.433], [6.721, 8.284, 9.034]], "Si": [[6.181, 5.051, 5.455], [5.868, 3.104, 9.846], [8.575, 6.94, 0.791], [1.318, 5.679, 10.272], [6.341, 8.646, 10.546], [4.573, 7.705, 1.511], [8.098, 2.453, 7.62], [3.133, 1.78, 10.125], [2.163, 4.824, 4.023], [0.849, 2.346, 3.712], [7.912, 8.891, 8.115], [6.167, 8.935, 3.578], [3.065, 0.868, 7.311], [6.418, 0.446, 0.47], [6.579, 6.103, 2.767], [2.107, 9.271, 2.277], [10.721, 3.787, 8.364], [3.918, 0.636, 1.673], [2.214, 3.716, 6.833], [3.924, 6.246, 7.132], [9.355, 3.353, 4.805], [9.992, 10.344, 9.507]], "Zr": [[1.652, 7.781, 5.265], [0.008, 0.775, 6.698], [5.95, 10.587, 5.953], [9.41, 6.322, 6.061], [9.365, 9.596, 4.017], [9.652, 1.071, 1.261], [0.609, 3.518, 0.887], [4.071, 2.398, 4.325]]}}, "run_times": ["melt and quench on the learned potential PET-MAD-S 1.6 (with VASP's single points, to correct its pressure), 6 runs (98 to 101 atoms): 6,427 to 9,615 s each on 4 vCPUs (AMD EPYC).", "r²SCAN+rVV10 relaxation in VASP, 6 runs (98 to 101 atoms): 264 to 977 s each on 16 vCPUs (AMD EPYC, Intel Xeon).", "r²SCAN response to a field in VASP, 4 runs (100 to 101 atoms): 894 to 5,492 s each on 16 vCPUs (AMD EPYC, Intel Xeon).", "r²SCAN+rVV10 force constants in VASP, 4 runs (100 to 101 atoms): 463 to 1,250 s each on 16 vCPUs (AMD EPYC).", "r²SCAN+rVV10 elastic constants in VASP, 6 runs (98 to 101 atoms): 596 to 1,162 s each on 16 vCPUs (AMD EPYC, Intel Xeon).", "HSE06 levels in VASP, 4 runs (100 to 101 atoms): 151 to 299 s each on 16 vCPUs (AMD EPYC, Intel Xeon).", "r²SCAN optical spectrum in VASP, 4 runs (100 to 101 atoms): 659 to 901 s each on 16 vCPUs (AMD EPYC)."]}